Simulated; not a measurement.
{"formula": "Li2RhIn", "space_group": "F-43m", "property": "Bader charges", "method": {"name": "r²SCAN, with Bader's analysis of the density", "program": "our DFT code", "known_error": "In our tests on over 100 crystals, our DFT code's and VASP's mean charges of an element differed by 0.01 e in the median, and by about 0.3 e at most, in perchlorates, where our DFT code's match a calculation with all the electrons."}, "notes": ["A Bader charge is not an oxidation state: in a salt it's usually smaller, and in an alloy it also counts how the atoms share the space.", "Our own script averages the atoms' charges, and gives any maximum of the density on a bond between two like atoms of a non-metal or metalloid to those atoms.", "Electrons between the atoms, as in an electride, count as an atom's unless the density has a maximum there."], "structure": {"cell": {"a": 6.263}, "sites": [["Li", "4a", 0, 0, 0], ["Li", "4c", 0.25, 0.25, 0.25], ["Rh", "4b", 0.5, 0.5, 0.5], ["In", "4d", 0.75, 0.75, 0.75]], "relaxed_in": "r²SCAN", "starting_structure": "a calculated one from the Materials Project"}, "values": {"mean_charges_e": {"Li": 0.85, "Rh": -1.45, "In": -0.24}, "mean_basin_volumes_Å3": {"Li": 3.5, "Rh": 29.2, "In": 25.3}}, "ground_state": {"method": "r²SCAN", "program": "our DFT code", "energy_above_hull_meV_per_atom": 0, "magnetic_order": "none"}, "run_times": {"this_property": ["Our DFT code, r²SCAN single point with Bader charges (4 atoms, 15×15×15 k-mesh): 6 s on 4 vCPUs (AMD EPYC)."]}}